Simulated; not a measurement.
{"formula": "La2InGa2", "space_group": "Cmmm", "property": "electric field gradients and quadrupole couplings", "method": {"name": "r²SCAN", "program": "dft", "known_error": "In our tests on 74 crystals, 83 quadrupole couplings of various elements lay typically 10% from the measured ones, and within 25% four times in five, though small ones can be far off."}, "notes": ["The gradients are for atoms at rest. Vzz is the tensor's principal value of largest size. A coupling is the size of eQVzz/h, for the isotope's tabulated quadrupole moment Q (Stone, IAEA, INDC(NDS)-0833, 2021).", "Spin–orbit coupling is left out, which can move the gradients at and beside In. In our tests it moved some heavy elements' by next to nothing, and Bi's in Bi₂Se₃ by over half."], "caution": "Some of these results are doubtful; see the notes after them.", "structure": {"cell": {"a": 4.213, "b": 13.971, "c": 4.507}, "sites": [["La", "4i", 0, 0.1293, 0], ["In", "2c", 0.5, 0, 0.5], ["Ga", "4j", 0, 0.2985, 0.5]], "relaxed_in": "r²SCAN", "starting_structure": "a calculated one from the Alexandria database"}, "values": {"sites": {"La": {"Vzz_1e21_V_per_m2": 9.09, "asymmetry": 0.49, "isotope": "139La", "quadrupole_coupling_size_MHz": 45.3, "highest_NQR_line_MHz": 9.46}, "In": {"Vzz_1e21_V_per_m2": 5.26, "asymmetry": 0.22, "isotope": "115In", "quadrupole_coupling_size_MHz": 98.1, "highest_NQR_line_MHz": 16.3}, "Ga": {"Vzz_1e21_V_per_m2": 4.42, "asymmetry": 0.86, "Vzz_axis": "along b", "isotope": "69Ga", "quadrupole_coupling_size_MHz": 18.3, "highest_NQR_line_MHz": 10.2}}}, "ground_state": {"method": "r²SCAN", "program": "dft", "energy_above_hull_meV_per_atom": 23, "magnetic_order": "none"}, "notes_on_the_results": {"notes": ["By Löwdin's projections, Ga's p orbital along the axis of Vzz holds 0.73 electrons, and the two across it 0.80 each on average. These counts move charge from anions to cations, so they compare only between sites with like neighbours, and to about 0.03 electron. In our tests an imbalance of under 0.2 electron followed the gradient poorly.", "At La and In, a coarser mesh of k-points may change the gradient by up to a quarter, or by 0.04 × 10²¹ V/m² where it is small.", "Where the asymmetry is near 1, Vzz's sign and axis say little."]}, "run_times": {"this_property": ["r²SCAN single point with electric field gradients (5 atoms, 2,880 k-points): 16 s on 16 vCPUs (AMD EPYC).", "r²SCAN single point with electric field gradients (5 atoms, 1,350 k-points): 25 s on 4 vCPUs (AMD EPYC).", "r²SCAN single point (5 atoms, 672 k-points): 23 s on 4 vCPUs (AMD EPYC).", "Together these used 7.5 vCPU-minutes."]}}